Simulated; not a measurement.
{"formula": "Bi2Ti4O11", "space_group": "C2/c", "property": "vacancy", "of": {"defect": "Ti vacancy", "site": ["Ti", "8f", 0.0522, 0.2508, 0.6403], "charge": 0}, "method": {"name": "r²SCAN supercell, relaxed in a fixed cell", "program": "dft", "known_error": "In 25 pure metals the vacancy's energy was 0.3 eV from the measured one on average and up to 1.1 eV off, and five vacancies other than O's in compounds with a gap were 0.2 to 1.1 eV too low; no alloy or metallic compound was checked, and of magnetic compounds only two oxides, whose O vacancies were 0.3 and 0.9 eV too high."}, "notes": ["Those differ slightly, which adds to the error of any difference between the runs, and can by itself fail a check.", "It is in a supercell of 102 atoms that repeats every 9.3 Å.", "In the compound the chemical potential of Ti is at most its element's, and wherever it is lower, the vacancy costs less by as much.", "Only the neutral defect was calculated, though in a crystal with a gap a charged one may cost less.", "An element's sites are numbered in the order in which the structure lists them.", "The values leave out spin–orbit coupling."], "caution": "Some of these results are doubtful; see the notes after them.", "values": {"formation_energy_with_its_atom_put_in_its_element_eV": 12.46, "the_same_with_no_atom_moved_eV": 17.51, "element_as": "ω-Ti (space group P6/mmm, lower in r²SCAN than its usual form)", "change_of_net_moment_muB": 2.0}, "structure": {"cell": {"a": 14.673, "b": 3.805, "c": 15, "beta": 93.01}, "sites": [["Bi", "8f", 0.1788, 0.1717, 0.3197], ["Ti", "8f", 0.0522, 0.2508, 0.6403], ["Ti", "8f", 0.1464, 0.26, 0.0171], ["O", "4e", 0, 0.7718, 0.25], ["O", "8f", 0.054, 0.2496, 0.9254], ["O", "8f", 0.0786, 0.2519, 0.1285], ["O", "8f", 0.1376, 0.2469, 0.5345], ["O", "8f", 0.1839, 0.259, 0.7228], ["O", "8f", 0.2308, 0.2335, 0.9171]], "relaxed_in": "r²SCAN", "starting_structure": "a measured one from the Crystallography Open Database"}, "ground_state": {"method": "r²SCAN", "program": "dft", "energy_above_hull_meV_per_atom": 0, "magnetic_order": "none"}, "notes_on_the_results": {"notes": ["Of the sites that DFT relaxed, the cheapest is Ti1.", "Relaxing moves the nearest atoms: 5 O by between 0.62 Å inwards and 0.48 Å outwards. That counts only the distance from the site, and the whole move is up to 1.32 Å. The distances that shorten by 0.4 Å or more, to under 3.6 Å, are 1 O–O from 2.71 to 1.21 Å, 1 Bi–O from 3.32 to 2.63 Å, 1 O–Ti from 4.28 to 3.32 Å, 1 O–O from 3.67 to 2.93 Å, 1 O–O from 3.51 to 3.02 Å and 1 O–O from 4.04 to 3.36 Å.", "The crystal's gap in r²SCAN is 2.56 eV, and the vacancy leaves 2.0 empty states in it, about 1.2 eV above the valence band.", "Many real oxides, nitrides and halides trap a hole on one or two anions beside a cation's vacancy, and a functional without exact exchange tends to spread it. So such a vacancy's empty levels may lie much deeper in the gap, and nothing here shows that it is a shallow acceptor.", "A learned potential (PET-OMat) gave DFT its first guesses. It also pushed the atoms around this vacancy to look for other minima, and the lowest that it reached in that way led DFT to the form that counts. Such a search can miss a still lower one. 12 further starting structures for DFT had a new bond or two between the vacancy's anions. Those gave no clearly lower form. Also relaxed: Ti2 from a starting structure with bonded anions, 0.62 eV higher (its largest move is O's 1.38 Å and its shortest new contact is O–O at 1.20 Å); Ti2 from a pushed guess, 1.00 eV higher (its largest move is O's 1.47 Å and its shortest new contact is O–O at 1.28 Å); Ti1 from a starting structure with bonded anions, 1.17 eV higher (its largest move is O's 1.41 Å and its shortest new contact is O–O at 1.21 Å); Ti2 from a starting structure with bonded anions, 1.48 eV higher; Ti2 from a starting structure with bonded anions, 1.65 eV higher; Ti1 from a starting structure with bonded anions, 1.95 eV higher; Ti2 from a starting structure with bonded anions, 2.17 eV higher; Ti1 from a starting structure with bonded anions, 2.19 eV higher; Ti1 from a starting structure with bonded anions, 2.29 eV higher; Ti1 from a starting structure with bonded anions, 2.33 eV higher; Ti2 from a starting structure with bonded anions, 2.86 eV higher; Ti2 from the undistorted crystal, 2.96 eV higher; and 2 more.", "The remaining notes are on the crystal's structure and ground state.", "Without spin–orbit coupling, a wide gap in r²SCAN of an oxide of Bi is typically within about 10% of the measured edge of absorption."]}, "run_times": {"this_property": ["The learned potential PET-OMat, relaxations of a supercell with a vacancy (101 atoms, 2 defect positions): 2.3 min on 16 vCPUs (Intel Xeon).", "r²SCAN relaxation in a fixed cell, 23 runs (4 k-points): from 42 s (102 atoms, 7 steps) to 3.6 min (101 atoms, spin-polarised, 18 steps) on 16 vCPUs (AMD EPYC), summing to 43 min.", "r²SCAN single point, 35 runs: from 11 s (34 atoms, 48 k-points) to 2.6 min (101 atoms, 16 k-points, spin-polarised) on 16 vCPUs (AMD EPYC), summing to 30 min.", "r²SCAN single point (34 atoms, 12 k-points): 15 s on 4 vCPUs (AMD EPYC).", "r²SCAN single point, 3 runs (101 atoms, 4 k-points, spin-polarised): 98 s to 2.1 min each on 16 vCPUs (AMD EPYC), summing to 5.8 min.", "r²SCAN single point, 2 runs (101 atoms, 4 k-points, spin-polarised): 28 to 29 min each on 32 vCPUs (AMD EPYC).", "Together these used 52 vCPU-hours.", "Its runs, timed or not, include those on the perfect crystal, but not any shared ones behind its element's energy."]}}